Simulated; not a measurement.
{"property": "charge levels of a point defect", "host": "bulk 2H-WS₂", "formula": "WS2", "space_group": "P6_3/mmc", "defect": "C on a site of S", "symbol": "C_S", "method": "The defects' values and the gaps are calculated by DFT, and not measured. The main ones are the hybrid HSE06's, with r²SCAN's beside them where those were obtained. The program is the DFT code, a plane-wave PAW code, at 420 eV, with one mean-value k-point in each supercell. In every functional the cell is held at the measured lattice, and the host's sites and the distances between them are r²SCAN's. At each charge r²SCAN relaxed many starts in the small cell (sites, bonds made or broken, spins and random moves), and the best of those in the main cell. HSE06 then relaxed the best few at the charges that might be stable, with further starts where a carrier might settle on one atom. Charged cells have Kumagai and Oba's correction (Phys. Rev. B 89, 195205), by our own code, with the static permittivity. Band edges are the perfect crystal's in the same functional, a hybrid's from a coarse mesh plus r²SCAN's change to a fine one, and they aren't shifted to the measured gap. As a check of the size, r²SCAN's lowest structures were relaxed again in the large cell. There is no spin–orbit coupling, dispersion term or vibrational energy. Each run's spin is collinear and fixed. Open shells with no net spin were tried only on dangling bonds in a covalent crystal, or where some moments had turned over by themselves. Holes on separate anions were mostly tried only with parallel spins, so their net spin is undecided.", "known_error": "Against 60 measured levels of pairs, most of them in Si and none a deep one in an oxide, this method's HSE06 missed by 0.09 eV on average and by at most 0.42, so close levels or spins may be in the wrong order, and 14 of the 60 came out metastable or at or beyond a band's edge. Against 18 measured binding energies HSE06 missed by 0.21 eV on average and by at most 0.74, nearly always binding too strongly. Other functionals' values weren't checked against measurements. Levels in wide-gap oxides and nitrides are probably less sure, since they move with the share of exact exchange. The large cell moved about 95% of r²SCAN's levels and bindings by 0.09 eV or less, though it tends to move a layered host's further. Searching 61 defects again, with three times the random moves, found a lower state in HSE06 for 5 of them, by 0.2 to 0.5 eV, and at 7 of 183 stable charges.", "definitions": "Each charge has the lowest sites, shape and spin that were found for it, so a level may join states on unlike sites. Levels are thermodynamic. Stable charges, structures and unlabelled values are HSE06's. A level at or just beyond an edge is of a localised state, and may lie inside the real gap, above all where HSE06's is too narrow. Another functional's values are for the same charges, from its own valence band, and may lie outside its own gap. They're left out where no such state was obtained in it, or its lowest isn't counted. A state isn't counted if a carrier has over 30% of its weight spread on the far half of the atoms, so shallow, hydrogen-like levels are missing, and such a donor or acceptor shows as charged across the gap. Nor is one in which the host breaks down at an extreme charge, by joining its anions with more holes than the parts bring or by further atoms leaving their sites, though most that have a milder charge's shape do count, as do most pairs with v_O at +2. Such states weren't searched in full. A state's energy is its cell's less the perfect cell's, with its electrons exchanged at the valence band's top and no reservoir for its atoms. Its nearest atoms are in Å from its middle. An atom's moment is the spin in its share of the cell, which can be a neighbour's dangling bond's. A small v is a vacancy.", "notes_with_values_in_HSE06_unless_they_name_another_method": [], "band_gap_eV": {"HSE06": 1.51, "r2SCAN": 1.09}, "stable_charges_in_HSE06": [0, -1, -2], "charge_transition_levels": [{"transition": "(0/-1)", "above_valence_band_eV": {"HSE06": 0.53, "r2SCAN": 0.34, "r2SCAN_in_the_large_cell": 0.33}, "below_conduction_band_in_HSE06_eV": 0.98}, {"transition": "(-1/-2)", "above_valence_band_eV": {"HSE06": 1.42, "r2SCAN": 1.13, "r2SCAN_in_the_large_cell": 1.1}, "below_conduction_band_in_HSE06_eV": 0.08}], "states": [{"method": "HSE06", "charge": 0, "stable_for_fermi_levels_eV": [0.0, 0.53], "net_spin_μB": 0, "structure": "One C lies 0.66 Å from a 3-fold site of S, with 3 W at 2.02 Å and 1 S at 2.57 Å.", "energy_eV": {"HSE06": 655.432}, "of_which_Kumagai_Oba_correction_eV": 0, "nearest_atoms": ["C 0.00 0.00 0.00", "W 1.55 -0.89 -0.93", "W -1.55 -0.89 -0.93", "W 0.00 1.79 -0.93", "S 0.00 0.00 -2.57", "S -1.57 2.70 0.64", "S -1.55 -2.71 0.64", "S 1.55 -2.71 0.64", "S 3.12 0.01 0.64", "S -3.12 0.01 0.64", "S 1.57 2.70 0.64"]}, {"method": "HSE06", "charge": -1, "stable_for_fermi_levels_eV": [0.53, 1.42], "net_spin_μB": 1, "structure": "One C lies 0.56 Å from a 3-fold site of S, with 3 W at 2.05 Å. Its largest moments, in μB, are 0.56 on C.", "energy_eV": {"HSE06": 655.962}, "of_which_Kumagai_Oba_correction_eV": 0.206, "nearest_atoms": ["C 0.00 0.00 0.00", "W -1.53 0.88 -1.04", "W 0.00 -1.76 -1.04", "W 1.53 0.88 -1.04", "S 0.00 0.00 -2.68", "S -3.11 0.00 0.54", "S -1.55 -2.69 0.54", "S 1.56 2.69 0.54", "S 3.11 0.00 0.54", "S -1.55 2.69 0.54", "S 1.56 -2.69 0.54"]}, {"method": "HSE06", "charge": -2, "stable_for_fermi_levels_eV": [1.42, 1.51], "net_spin_μB": 0, "structure": "One C lies 0.50 Å from a 3-fold site of S, with 3 W at 2.02 to 2.03 Å.", "energy_eV": {"HSE06": 657.386}, "of_which_Kumagai_Oba_correction_eV": 0.69, "nearest_atoms": ["C 0.00 0.00 0.00", "W -1.49 0.86 -1.07", "W 0.00 -1.72 -1.08", "W 1.49 0.86 -1.08", "S 0.00 0.00 -2.78", "S 3.11 0.01 0.49", "S 1.57 2.69 0.49", "S -1.54 -2.70 0.49", "S -3.11 0.01 0.49", "S 1.55 -2.70 0.49", "S -1.57 2.69 0.49"]}], "search": {"charges_tried": [-4, -3, -2, -1, 0, 1, 2], "r2SCAN_relaxations_in_the_small_cell": 303, "r2SCAN_relaxations_in_the_main_cell": 9, "HSE06_relaxations": 5}, "host_crystal": {"lattice": "measured (Schutte et al., Journal of Solid State Chemistry, 1987, doi:10.1016/0022-4596(87)90057-0), with the atoms relaxed in r²SCAN", "primitive_cell_Å": ["3.1530 0.0000 0.0000", "-1.5765 2.7306 0.0000", "0.0000 0.0000 12.3230"], "atoms_Å": ["W 0.0000 1.8204 3.0808", "W 1.5765 0.9102 9.2423", "S 0.0000 1.8204 7.6779", "S 1.5765 0.9102 4.6451", "S 1.5765 0.9102 1.5164", "S 0.0000 1.8204 10.8066"], "static_permittivity_in_r2SCAN_xx_yy_zz": [13.4, 13.4, 5.8], "supercells": {"small": {"atoms": 72, "nearest_image_Å": 10.9}, "main": {"atoms": 120, "nearest_image_Å": 12.6, "matrix": [[0, -4, 0], [1, 0, 1], [-5, -3, 0]], "k_point": [0.23, 0.27, 0.25]}, "large": {"atoms": 240, "nearest_image_Å": 17.6}}}, "run_times": ["search of many r²SCAN relaxations, four at a time, in the small cell, 7 runs (72 atoms): 692 to 1,634 s each on 16 vCPUs (AMD EPYC).", "r²SCAN relaxation, in the main cell, 10 runs: 48 to 170 s each on 8 vCPUs (AMD EPYC, Intel Xeon).", "HSE06 band edges, in the primitive cell (6 atoms): 13 s on 32 vCPUs (AMD EPYC).", "r²SCAN band edges, in the primitive cell, 2 runs (6 atoms): 6 to 11 s each on 32 vCPUs (AMD EPYC).", "HSE06 relaxation, in the main cell, 6 runs: 6 to 11 s each on one H100.", "r²SCAN relaxation, in the large cell, 4 runs: 4 to 8 s each on one H100."]}